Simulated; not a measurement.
{"formula": "Ca2IrCuAl4", "space_group": "Amm2", "property": "electric field gradients and quadrupole couplings", "method": {"name": "r²SCAN", "program": "dft", "known_error": "These runs use's own PAW data, which differ from the ground state's."}, "notes": ["The gradients are for atoms at rest. Vzz is the tensor's principal value of largest size. A coupling is the size of eQVzz/h, for the isotope's tabulated quadrupole moment Q (Stone, IAEA, INDC(NDS)-0833, 2021). A site's number counts its element's sites in the structure's order.", "Spin–orbit coupling is left out, which can move the gradients at and beside Ir. In our tests it moved some heavy elements' by next to nothing, and Bi's in Bi₂Se₃ by over half."], "caution": "Some of these results are doubtful; see the notes after them.", "values": {"sites": {"Ca1": {"Vzz_1e21_V_per_m2": -4.2, "asymmetry": 0.65, "isotope": "43Ca", "quadrupole_coupling_size_MHz": 4.14, "highest_NQR_line_MHz": 0.847}, "Ca2": {"Vzz_1e21_V_per_m2": 2.48, "asymmetry": 0.85, "isotope": "43Ca", "quadrupole_coupling_size_MHz": 2.45, "highest_NQR_line_MHz": 0.483}, "Ir": {"Vzz_1e21_V_per_m2": 16.7, "asymmetry": 0.22, "Vzz_axis": "along c", "isotope": "191Ir", "quadrupole_coupling_size_MHz": 330, "highest_NQR_line_MHz": 166}, "Cu": {"Vzz_1e21_V_per_m2": -1.89, "asymmetry": 0.04, "isotope": "63Cu", "quadrupole_coupling_size_MHz": 10.0, "highest_NQR_line_MHz": 5.02}, "Al1": {"Vzz_1e21_V_per_m2": 3.12, "asymmetry": 0.38, "isotope": "27Al", "quadrupole_coupling_size_MHz": 11.1, "highest_NQR_line_MHz": 3.23}, "Al2": {"Vzz_1e21_V_per_m2": 2.59, "asymmetry": 0.75, "isotope": "27Al", "quadrupole_coupling_size_MHz": 9.18, "highest_NQR_line_MHz": 2.53}}}, "structure": {"cell": {"a": 7.151, "b": 4.128, "c": 10.572}, "sites": [["Ca", "2a", 0, 0, 0], ["Ca", "2b", 0.5, 0, 0.1105], ["Ir", "2a", 0, 0, 0.2737], ["Cu", "2b", 0.5, 0, 0.8357], ["Al", "4c", 0.1923, 0, 0.724], ["Al", "4c", 0.3097, 0, 0.3891]], "relaxed_in": "r²SCAN", "starting_structure": "a calculated one from the Open Quantum Materials Database"}, "ground_state": {"method": "r²SCAN", "program": "dft", "energy_above_hull_meV_per_atom": 17, "magnetic_order": "none"}, "notes_on_the_results": {"notes": ["By Löwdin's projections in the DFT code, Ir's d orbitals hold 8.29 electrons, and dxy + dx²−y² − (dxz + dyz)/2 − dz² is −0.11, with z along the axis of Vzz. These counts move charge from anions to cations, so they compare only between sites with like neighbours, and to about 0.03 electron. A positive imbalance makes Vzz more positive, but uneven p orbitals, which aren't counted, often outweigh it.", "The gradient at Ir is less sure than the known error says.", "At Ca1, Ca2, Cu, Al1 and Al2, a coarser mesh of k-points may change the gradient by up to a quarter, or by 0.04 × 10²¹ V/m² where it is small.", "Where the asymmetry is near 1, Vzz's sign and axis say little."]}, "run_times": {"this_property": ["r²SCAN single point with electric field gradients (8 atoms, 2,700 k-points): 2.0 min on 4 vCPUs (Intel Xeon).", "r²SCAN single point with electric field gradients on a coarser k-mesh as a check (8 atoms, 1,344 k-points): 56 s on 4 vCPUs (Intel Xeon).", "r²SCAN single point (8 atoms, 576 k-points): 29 s on 4 vCPUs (AMD EPYC).", "Together these used 14 vCPU-minutes."]}}